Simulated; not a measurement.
{"formula": "C12H12CoN10O2", "space_group": "Aea2", "property": "orbital make-up of the electronic states", "method": {"name": "r²SCAN+rVV10, with Löwdin's projections of the states", "program": "our DFT code", "known_error": "In our tests on 61 crystals, our DFT code and VASP agreed within 0.05 eV on a centre and 1 point on a share nine times in ten, but another choice of orbitals often changes a share by 10 to 60% of itself, and typically moves a centre by 0.1 eV, or by 0.3 for an early metal's d and 0.7 for a metal's p."}, "notes": ["Our DFT code projects the states on free atoms' orbitals, made orthogonal by Löwdin's method, and our own script averages over energy, so counts and shares are approximate.", "A shell's centre is the mean energy of the middle 80% of its filled states, over all its element's atoms, and its marks are the means around their 10% and 90% points. Its count includes its share of the bonds, so a formally empty shell has one too.", "What a shell has below the lowest energy that is counted, as in the 2s bands of N, O and F, is left out, so its count can be short.", "Energies are from the valence-band top, and states are counted down to −12 eV. A shell may have gaps between its marks, so its centre is a mean and needn't be a level. Weight in a distant band can pull a mark far out, and the centre too.", "The shares of the highest filled and the lowest empty state are means over any states that are degenerate with them. Those within 0.3 eV can differ, since a flatter band nearby can outweigh that state.", "The rest of the states lies in shells that aren't named, such as most elements' outer s, or in no orbital, as between the atoms. Most metals' empty p shells aren't projected on, so their neighbours' counts and shares take in part of that weight.", "The remaining notes are on the crystal's structure and ground state.", "Without a U, the gap in r²SCAN+rVV10 of a compound with moments on an open d shell can be several times too narrow.", "r²SCAN+rVV10 can choose the wrong magnetic order, or give one to a crystal that really has none."], "caution": "The crystal's structure or ground state is in some doubt; see the notes after the results.", "values": {"filled_shells": {"Co 3d": {"electrons_per_atom": 7.2, "centre_eV": -1.75, "lower_mark_eV": -4.9, "upper_mark_eV": -0.1}, "C 2p": {"electrons_per_atom": 2.5, "centre_eV": -5.57, "lower_mark_eV": -9.5, "upper_mark_eV": -2.0}, "O 2p": {"electrons_per_atom": 5.1, "centre_eV": -5.72, "lower_mark_eV": -9.5, "upper_mark_eV": -2.7}, "N 2p": {"electrons_per_atom": 3.2, "centre_eV": -4.67, "lower_mark_eV": -9.7, "upper_mark_eV": -2.1}, "H 1s": {"electrons_per_atom": 0.6, "centre_eV": -7.05, "lower_mark_eV": -9.9, "upper_mark_eV": -4.1}}, "shares_within_0.3_eV_of_the_valence_band_top_percent": {"Co 3d": 77, "N 2p": 14, "C 2p": 3, "H 1s": 1, "O 2p": 1, "the rest": 5}, "shares_within_0.3_eV_of_the_conduction_band_bottom_percent": {"Co 3d": 80, "C 2p": 10, "N 2p": 5, "O 2p": 3, "the rest": 2}, "shares_of_the_highest_filled_state_percent": {"Co 3d": 91, "N 2p": 5, "C 2p": 2, "O 2p": 1, "the rest": 1}, "shares_of_the_lowest_empty_state_percent": {"Co 3d": 74, "C 2p": 14, "N 2p": 7, "O 2p": 3, "the rest": 2}, "other_spins_edge_below_the_valence_band_top_eV": 0.19, "other_spins_edge_above_the_conduction_band_bottom_eV": 0.67, "top_and_bottom_have_opposite_spins": false}, "structure": {"cell": {"a": 12.401, "b": 15.98, "c": 7.363}, "sites": [["Co", "4a", 0, 0, 0.0064], ["C", "8b", 0.0278, 0.1857, 0.1044], ["C", "8b", 0.0693, 0.2661, 0.0997], ["C", "8b", 0.1449, 0.1404, 0.8836], ["C", "8b", 0.1559, 0.2827, 0.984], ["C", "8b", 0.1935, 0.2181, 0.8737], ["C", "8b", 0.2124, 0.3625, 0.9909], ["O", "4a", 0, 0, 0.2916], ["O", "4a", 0, 0, 0.7323], ["N", "8b", 0.064, 0.1235, 0.999], ["N", "8b", 0.1595, 0.4488, 0.5075], ["N", "8b", 0.1696, 0.4363, 0.0422], ["N", "8b", 0.1816, 0.3693, 0.4661], ["N", "8b", 0.2481, 0.4894, 0.5521], ["H", "8b", 0.0368, 0.33, 0.6969], ["H", "8b", 0.0567, 0.4733, 0.1576], ["H", "8b", 0.0392, 0.3134, 0.1918], ["H", "8b", 0.0585, 0.4807, 0.8693], ["H", "8b", 0.1721, 0.0897, 0.7976], ["H", "8b", 0.2608, 0.2279, 0.783]], "relaxed_in": "r²SCAN+rVV10", "starting_structure": "a measured one from the Crystallography Open Database"}, "ground_state": {"method": "r²SCAN+rVV10", "program": "our DFT code", "energy_above_hull_meV_per_atom": 240, "magnetic_order": "ferromagnetic", "kind_of_order_is_decided_in_this_method": false}, "notes_on_the_results": {"notes": ["The remaining notes are on the crystal's structure and ground state.", "The magnetic order is undecided, since the lowest states are too close to rank with confidence. The spins lie 7.2 Å or more apart and hardly couple, so they would be paramagnetic at all but the lowest temperatures.", "The gap depends on the order: in r²SCAN+rVV10 and on the same k-points, another state, with opposed spins and no net moment, has a gap that is 0.05 eV wider."]}, "run_times": {"this_property": ["Our DFT code, r²SCAN+rVV10 single point with density of states (74 atoms, 48 k-points, 405-point k-mesh for the density of states, spin-polarised): 11 min on 16 vCPUs (AMD EPYC)."]}}